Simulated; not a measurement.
{"formula": "CaBiAlO4", "space_group": "Cmcm", "property": "effective masses", "method": {"name": "r²SCAN without spin–orbit coupling or phonons, as the bare bands' conductivity masses, averaged over each edge's carriers at 300 K", "program": "The DFT code and BoltzTraP2 26.3.1", "known_error": "Without spin–orbit coupling, masses in compounds of Tl, Pb, Bi, Po or At can be far off, and in our tests on two lead chalcogenides were about four times the measured ones or more."}, "notes": ["A carrier's mass is the harmonic mean over directions.", "The distance to the next band is the least at one k-point, among the states within 0.1 eV of the edge.", "Spin–orbit coupling on its heavy atoms can change the masses markedly.", "Coordinates of k are in the reciprocal axes of the conventional cell.", "The remaining notes are on the crystal's structure and ground state.", "With spin–orbit coupling a gap in r²SCAN is usually too narrow, so it needn't be nearer the real one than the gap without."], "values": {"electron_mass_mₑ": 0.94, "electron_masses_by_direction_mₑ": {"along c": 0.69, "along b": 0.77, "along a": 2.2}, "electron_density_of_states_mass_mₑ": 1.5, "effective_density_of_conduction_states_at_300_K_per_cm3": 4.4e+19, "conduction_bottom_at": "zone-boundary point k = (0, 1, 0)", "distance_to_the_next_conduction_band_eV": 0.5, "hole_mass_mₑ": 0.81, "hole_masses_by_direction_mₑ": {"along c": 0.35, "along b": 1.5, "along a": 5.8}, "hole_density_of_states_mass_mₑ": 2.3, "effective_density_of_valence_states_at_300_K_per_cm3": 8.7e+19, "valence_top_at": "near k = (0.03, 0.98, 0.46)", "distance_to_the_next_valence_band_eV": 0.0}, "structure": {"cell": {"a": 5.912, "b": 9.34, "c": 7.184}, "sites": [["Ca", "4a", 0, 0, 0], ["Bi", "4c", 0, 0.3291, 0.25], ["Al", "4c", 0, 0.6476, 0.25], ["O", "8f", 0, 0.2458, 0.5533], ["O", "8g", 0.2268, 0.5175, 0.25]], "relaxed_in": "r²SCAN", "starting_structure": "a calculated one from the Alexandria database"}, "ground_state": {"method": "r²SCAN", "program": "dft", "energy_above_hull_meV_per_atom": 104, "magnetic_order": "none"}, "notes_on_the_results": {"notes": ["The remaining notes are on the crystal's structure and ground state.", "Without spin–orbit coupling, a wide gap in r²SCAN of an oxide of Bi is typically within about 10% of the measured edge of absorption."]}, "run_times": {"this_property": ["r²SCAN single point with band energies, 2 runs (14 atoms, 48 k-points): 8 s (bands at 2 k-points) and 11 s (bands at 52 k-points) on 4 vCPUs (AMD EPYC).", "r²SCAN single point with band energies, 5 runs (14 atoms, 48 k-points): from 8 s (bands at 240 k-points) to 14 s (bands at 320 k-points) on 16 vCPUs (AMD EPYC), summing to 53 s.", "BoltzTraP2, band interpolation and Boltzmann transport (14 atoms, 3 bands, 745 irreducible k-points): 17 s on 4 vCPUs (AMD EPYC).", "Together these used 17 vCPU-minutes."]}}